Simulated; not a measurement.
{"formula": "MgZnSe2", "space_group": "P-4m2", "property": "a dopant's or impurity's charge states, levels and formation energy", "of": {"defect": "interstitial Ta"}, "series": ["Guests between the atoms in MgZnSe2 (P-4m2)", "Ta between the atoms in different crystals"], "results": {"r²SCAN+rVV10": {"method": {"name": "r²SCAN+rVV10 supercell at one k-point, searched from several starting structures in PBEsol, with more supplied afterwards, corrected for its size, and set against HSE06's band edges, with the energies of the states that are stable or nearly so from a larger supercell of 96 atoms", "program": "VASP 6.6.1 for the supercells and the alignment of the band edges, and our DFT code for the host's permittivities, gap in HSE06 and competing phases, with our own scripts for the search, the relaxations and the size correction", "known_error": "As it's run here, against 10 measured levels of interstitials (all in Si or Ge), this method was 0.08 eV off on average, or 7% of the gap (18% at worst), where guessing mid-gap is 27% off. Any that it didn't find in the gap (2) count as at its edge. That passed our mark. As it's run here, against 33 measured levels of 4d and 5d metals on a site (21 in Si or Ge), this method was 0.18 eV off on average, or 14% of the gap (35% at worst), and mostly too high, where guessing mid-gap is 26% off. Any that it didn't find in the gap (5) count as at its edge. That passed our mark. The tests of the method as it's run here weren't blind: the calculation, and our rules for which values count, were refined after results on those cases had been seen, though nothing was fitted to them. Formation energies were checked only for 8 interstitial 3d metals in Si, and were 0.43 eV (16%) from measured ones on average, and mostly too low.", "formation_energies": "They are VASP's, all lowered by 0.06 eV, which is our DFT code's difference from it on single points at a charge of +2, each with its own elements. That is because VASP's PAW files here are lighter."}, "values": {"host_band_gap_in_HSE06_eV": 2.94, "stable_charges": [4, 3, 2, 1, 0], "transition_levels": [{"charges": "+4/+3", "above_valence_band_eV": 0.53, "below_conduction_band_eV": 2.41}, {"charges": "+3/+2", "above_valence_band_eV": 0.59, "below_conduction_band_eV": 2.35}, {"charges": "+2/+1", "above_valence_band_eV": 2.03, "below_conduction_band_eV": 0.91}, {"charges": "+1/0", "above_valence_band_eV": 2.56, "below_conduction_band_eV": 0.38}], "formation_energy_with_fermi_level_at_valence_band_top_eV": {"+5": -0.32, "+4": -0.47, "+3": 0.06, "+2": 0.65, "+1": 2.68, "0": 5.24, "-1": 8.19, "-2": 11.38}, "formation_energy_with_fermi_level_in_mid_gap_eV": 3.59, "growth_for_these_energies": {"favours_the_defect": "most", "chemical_potentials_from_elements_at_0_K_eV": {"Ta": -0.11}, "in_equilibrium_with": ["the phases into which the crystal would decompose, in its place", "solid Ta₆Zn₇ from the Materials Project", "solid ZnSe from the Materials Project", "solid MgTa₄Se₈ (structure by analogy)", "solid MgSe from the Materials Project"]}, "unpaired_electrons": {"+4": 1, "+3": 2, "+2": 3, "+1": 2, "0": 1}, "capture_of_a_carrier": {"charge_before": 1, "captures": "hole", "zero_phonon_line_eV": 2.03, "relaxation_energy_eV": 0.64, "mean_phonon_energy_meV": 18, "huang_rhys_factor": 35.2, "classical_barrier_to_nonradiative_capture_eV": 0.75, "emission_peak_if_radiative_eV": 1.39, "emission_width_at_300_K_eV": 0.44}}, "bader_charges": {"method": "Bader's partition of r²SCAN+rVV10's density in our DFT code, on VASP's structures and spins, in units of e. They are usually much smaller than formal charges.", "by_the_cell's_charge": {"+4": {"guest": 1.73, "nearest_neighbours": [{"element": "Se", "count": 4, "mean_charge": -1.07, "in_the_perfect_crystal": -1.25}]}, "+3": {"guest": 1.43, "nearest_neighbours": [{"element": "Mg", "count": 2, "mean_charge": 1.65, "in_the_perfect_crystal": 1.64}, {"element": "Zn", "count": 2, "mean_charge": 0.8, "in_the_perfect_crystal": 0.85}, {"element": "Se", "count": 6, "mean_charge": -1.18, "in_the_perfect_crystal": -1.25}]}, "+2": {"guest": 1.13, "nearest_neighbours": [{"element": "Mg", "count": 2, "mean_charge": 1.65, "in_the_perfect_crystal": 1.64}, {"element": "Zn", "count": 2, "mean_charge": 0.78, "in_the_perfect_crystal": 0.85}, {"element": "Se", "count": 6, "mean_charge": -1.21, "in_the_perfect_crystal": -1.25}]}, "+1": {"guest": 1.1, "nearest_neighbours": [{"element": "Mg", "count": 2, "mean_charge": 1.64, "in_the_perfect_crystal": 1.64}, {"element": "Zn", "count": 2, "mean_charge": 0.62, "in_the_perfect_crystal": 0.85}, {"element": "Se", "count": 6, "mean_charge": -1.25, "in_the_perfect_crystal": -1.25}]}, "0": {"guest": 1.18, "nearest_neighbours": [{"element": "Zn", "count": 2, "mean_charge": 0.33, "in_the_perfect_crystal": 0.85}, {"element": "Se", "count": 4, "mean_charge": -1.27, "in_the_perfect_crystal": -1.25}]}}}, "second_code": {"method": "Our DFT code repeated the stable states in r²SCAN+rVV10 as single points on VASP's structures and spins, with its own PAW files and its own energies of the elements. It then searched each for a lower electronic state, with the spin free and the atoms held. The structures, the band edges, any change in a larger supercell and any hydrogen-like estimate are taken from the first calculation, so those aren't checked.", "levels_above_valence_band": {"(+4/+3)": {"VASP_eV": 0.53, "dft_eV": 0.48, "difference_as_percent_of_the_gap": -1.6}, "(+3/+2)": {"VASP_eV": 0.59, "dft_eV": 0.6, "difference_as_percent_of_the_gap": 0.5}, "(+2/+1)": {"VASP_eV": 2.03, "dft_eV": 2.06, "difference_as_percent_of_the_gap": 0.8}, "(+1/0)": {"VASP_eV": 2.56, "dft_eV": 2.58, "difference_as_percent_of_the_gap": 0.6}}, "formation_energy_from_the_elements_in_mid_gap": {"VASP_eV": 3.54, "dft_eV": 3.48, "difference_as_percent": -1.7}, "search_by_charge": {"+4": "It found no state more than 0.05 eV lower.", "+3": "It found no state more than 0.05 eV lower.", "+2": "It found no state more than 0.05 eV lower.", "+1": "It found no state more than 0.05 eV lower.", "0": "It found no state more than 0.05 eV lower."}}}, "HSE06": {"method": {"name": "HSE06 supercell at one k-point, with the atoms relaxed from where r²SCAN+rVV10 left them after a search in PBEsol, and from the structures that were supplied afterwards, and corrected for its size, with r²SCAN+rVV10's changes of energy in a larger supercell of 96 atoms", "program": "Our DFT code, after the semilocal runs in VASP 6.6.1, with our own scripts for the search, the relaxations and the size correction", "known_error": "As it's run here, against 9 measured levels of interstitials (all in Si or Ge), this method was 0.13 eV off on average, or 12% of the gap (28% at worst), where guessing mid-gap is 26% off. Any that it didn't find in the gap (2) count as at its edge. That missed our pass mark, since it lacked over a fifth of the levels. It gave no value for 1 more. As it's run here, against 33 measured levels of 4d and 5d metals on a site (21 in Si or Ge), this method was 0.12 eV off on average, or 10% of the gap (32% at worst), and mostly too high, where guessing mid-gap is 26% off. Any that it didn't find in the gap (6) count as at its edge. That passed our mark. The tests of the method as it's run here weren't blind: the calculation, and our rules for which values count, were refined after results on those cases had been seen, though nothing was fitted to them."}, "values": {"host_band_gap_eV": 2.94, "stable_charges": [4, 3, 2, 1, 0], "transition_levels": [{"charges": "+4/+3", "above_valence_band_eV": 0.38, "below_conduction_band_eV": 2.56}, {"charges": "+3/+2", "above_valence_band_eV": 0.6, "below_conduction_band_eV": 2.34}, {"charges": "+2/+1", "above_valence_band_eV": 2.16, "below_conduction_band_eV": 0.78}, {"charges": "+1/0", "above_valence_band_eV": 2.76, "below_conduction_band_eV": 0.18}], "capture_of_a_carrier": {"charge_before": 1, "captures": "hole", "zero_phonon_line_eV": 2.16, "relaxation_energy_eV": 0.67, "mean_phonon_energy_meV": 18, "huang_rhys_factor": 37.5, "classical_barrier_to_nonradiative_capture_eV": 0.82, "emission_peak_if_radiative_eV": 1.48, "emission_width_at_300_K_eV": 0.45}}}, "DD-RSH-CAM": {"method": {"name": "DD-RSH-CAM supercell at one k-point, with the atoms relaxed from where r²SCAN+rVV10 left them after a search in PBEsol, and from the structures that were supplied afterwards, and corrected for its size, with r²SCAN+rVV10's changes of energy in a larger supercell of 96 atoms", "program": "Our DFT code, after the semilocal runs in VASP 6.6.1, with our own scripts for the search, the relaxations and the size correction", "known_error": "As it's run here, against 9 measured levels of interstitials (all in Si or Ge), this method was 0.23 eV off on average, or 20% of the gap (54% at worst), and mostly too high, where guessing mid-gap is 26% off. Any that it didn't find in the gap (2) count as at its edge. That missed our pass mark, since it lacked over a fifth of the levels. It gave no value for 1 more. As it's run here, against 31 measured levels of 4d and 5d metals on a site (21 in Si or Ge), this method was 0.17 eV off on average, or 13% of the gap (32% at worst), and mostly too high, where guessing mid-gap is 25% off. Any that it didn't find in the gap (6) count as at its edge. That passed our mark. It gave no value for 2 more. The tests of the method as it's run here weren't blind: the calculation, and our rules for which values count, were refined after results on those cases had been seen, though nothing was fitted to them."}, "values": {"host_band_gap_eV": 3.75, "stable_charges": [4, 3, 2, 1, 0], "transition_levels": [{"charges": "+4/+3", "above_valence_band_eV": 0.65, "below_conduction_band_eV": 3.1}, {"charges": "+3/+2", "above_valence_band_eV": 0.9, "below_conduction_band_eV": 2.85}, {"charges": "+2/+1", "above_valence_band_eV": 2.78, "below_conduction_band_eV": 0.97}, {"charges": "+1/0", "above_valence_band_eV": 3.49, "below_conduction_band_eV": 0.26}], "capture_of_a_carrier": {"charge_before": 1, "captures": "hole", "zero_phonon_line_eV": 2.78, "relaxation_energy_eV": 0.68, "mean_phonon_energy_meV": 18, "huang_rhys_factor": 36.7, "classical_barrier_to_nonradiative_capture_eV": 1.63, "emission_peak_if_radiative_eV": 2.1, "emission_width_at_300_K_eV": 0.45}}}}, "agreement": "The functionals r²SCAN+rVV10, HSE06 and DD-RSH-CAM agree that this defect can turn positive (a donor level), and that it is stable at a charge of +4, +3, +2, +1 and 0. A level counts here however deep it is, and needn't dope the crystal. Of the levels that can be compared, (+1/0) differs most: r²SCAN+rVV10, HSE06 and DD-RSH-CAM put it 87%, 94% and 93% of the way up their gaps, and differ by 7% of the gap. These results aren't independent: they share the structures that were supplied, the hybrids otherwise start from r²SCAN+rVV10's structures and spins, or from each other's, and try no other charge, and r²SCAN+rVV10 takes HSE06's band edges.", "formation_energy_from_the_elements_in_mid_gap": {"about": "The guest comes from its element at 0 K, and any atom that it replaces returns to its own, so no compound limits their chemical potentials. The Fermi level is in the middle of HSE06's gap, and each method has its own lowest charge there. The elements have r²SCAN's structures and magnetic orders in each method, but for weak moments and moves worth under 0.05 eV, and any change that r²SCAN found in a larger supercell is added in each. Unless it's noted otherwise, the r²SCAN and rev-vdW-DF2 values are VASP's, shifted by our DFT code's difference from it on single points in r²SCAN. The HSE06 value comes from the same code and supercells as its levels, with no dispersion forces. The rev-vdW-DF2 value comes from single points in VASP on r²SCAN's structures and spins, at each charge within 0.5 eV of the lowest in r²SCAN. HSE06's and rev-vdW-DF2's formation energies haven't been checked against measurements. HSE06's value rests on elemental Ta, and a hybrid is poorly suited to a metal with partly filled d bands.", "r²SCAN+rVV10": {"program": "VASP, shifted towards our DFT code", "charge": 2, "energy_eV": 3.48}, "HSE06": {"program": "our DFT code", "charge": 2, "energy_eV": 3.3, "by_charge_with_fermi_level_at_valence_band_top_eV": {"+4": -0.63, "+3": -0.24, "+2": 0.36, "+1": 2.52, "0": 5.28}}, "rev-vdW-DF2": {"program": "VASP, shifted towards our DFT code", "charge": 2, "energy_eV": 3.76}, "agreement": {"on_the_sign": "they agree", "spread_eV": 0.46, "spread_as_percent_of_the_mean_size": 13}}, "explaining_quantities": {"about": "These are for the first supercell, and the charges that came out stable, except those whose energy is only an estimate. Each functional relaxes from the last one's structure, and stops once it's predicted to gain under 8 meV more (16 in r²SCAN, after its first step), so distances may be a few hundredths of an Å off its own minimum, or still the last one's. One k-point can split bonds that should be equal, by as much as 6% for a soft centre in a narrow gap, and so a splitting of that size doesn't show a real distortion. A guest's move off its site may be false too. Orbitals are Kohn–Sham ones at the supercell's one k-point, which misses the band edges, and count from that functional's own valence-band top with no correction for the cell's charge, so they aren't transition levels. The nearest atoms needn't all be bonded.", "host_band_edges_on_r²SCAN+rVV10's_structure_with_the_mean_potentials_aligned": {"r²SCAN+rVV10": {"valence_band_top_eV": 0.0, "conduction_band_bottom_eV": 2.42}, "HSE06": {"valence_band_top_eV": -0.35, "conduction_band_bottom_eV": 2.6}}, "host_static_permittivity_in_r²SCAN_principal_values": [7.8, 8.1, 8.1], "r²SCAN+rVV10": {"moments_and_shares": "within VASP's atomic spheres", "by_charge": {"+4": {"no_atom_moved_in_this_functional": true, "nearest_atoms_Å": {"Se": [2.43, 2.44, 2.53, 2.53]}, "largest_move_of_a_host_atom_Å": 2.89, "the_cell's_moment_μB": 1, "moment_on_the_guest_μB": 0.65, "highest_filled_orbital": {"eV": 0.73, "percent_on_the_guest": 71}, "lowest_empty_orbital": {"eV": 1.44, "percent_on_the_guest": 73}}, "+3": {"nearest_atoms_Å": {"Se": [2.65, 2.73, 2.75, 2.78, 2.8, 2.86], "Zn": [2.83, 2.83], "Mg": [2.94, 2.95]}, "largest_move_of_a_host_atom_Å": 0.41, "the_cell's_moment_μB": 2, "moment_on_the_guest_μB": 1.26, "highest_filled_orbital": {"eV": 0.55, "percent_on_the_guest": 69}, "lowest_empty_orbital": {"eV": 1.28, "percent_on_the_guest": 71}}, "+2": {"nearest_atoms_Å": {"Zn": [2.74, 2.75], "Se": [2.76, 2.79, 2.8, 2.81, 2.82, 2.89], "Mg": [2.91, 2.91]}, "largest_move_of_a_host_atom_Å": 0.37, "the_cell's_moment_μB": 3, "moment_on_the_guest_μB": 1.74, "highest_filled_orbital": {"eV": 1.11, "percent_on_the_guest": 66}, "lowest_empty_orbital": {"eV": 2.52, "percent_on_the_guest": 44}}, "+1": {"nearest_atoms_Å": {"Zn": [2.52, 2.9], "Se": [2.7, 2.75, 2.81, 2.9, 2.93, 3.05], "Mg": [3.03, 3.06]}, "largest_move_of_a_host_atom_Å": 0.38, "the_cell's_moment_μB": 2, "moment_on_the_guest_μB": 1.27, "highest_filled_orbital": {"eV": 1.77, "percent_on_the_guest": 41}, "lowest_empty_orbital": {"eV": 3.07, "percent_on_the_guest": 51}}, "0": {"nearest_atoms_Å": {"Se": [2.47, 2.6, 2.61, 2.86], "Zn": [2.51, 2.52], "Mg": [3.06]}, "largest_move_of_a_host_atom_Å": 0.91, "the_cell's_moment_μB": 1, "moment_on_the_guest_μB": 0.55, "highest_filled_orbital": {"eV": 1.71, "percent_on_the_guest": 67}, "lowest_empty_orbital": {"eV": 2.83, "percent_on_the_guest": 66}}}}, "HSE06": {"moments_and_shares": "Hirshfeld's and Voronoi's, in our DFT code", "by_charge": {"+4": {"nearest_atoms_Å": {"Se": [2.44, 2.45, 2.51, 2.51]}, "largest_move_of_a_host_atom_Å": 2.9, "the_cell's_moment_μB": 1, "moment_on_the_guest_μB": 0.75, "highest_filled_orbital": {"eV": 0.68, "percent_on_the_guest": 54}, "lowest_empty_orbital": {"eV": 2.1, "percent_on_the_guest": 57}}, "+3": {"nearest_atoms_Å": {"Se": [2.64, 2.72, 2.73, 2.74, 2.76, 2.82], "Zn": [2.84, 2.85], "Mg": [2.95, 2.96]}, "largest_move_of_a_host_atom_Å": 0.43, "the_cell's_moment_μB": 2, "moment_on_the_guest_μB": 1.43, "highest_filled_orbital": {"eV": 0.58, "percent_on_the_guest": 54}, "lowest_empty_orbital": {"eV": 1.98, "percent_on_the_guest": 55}}, "+2": {"nearest_atoms_Å": {"Se": [2.74, 2.76, 2.77, 2.78, 2.79, 2.85], "Zn": [2.76, 2.77], "Mg": [2.92, 2.92]}, "largest_move_of_a_host_atom_Å": 0.39, "the_cell's_moment_μB": 3, "moment_on_the_guest_μB": 2.02, "highest_filled_orbital": {"eV": 1.19, "percent_on_the_guest": 53}, "lowest_empty_orbital": {"eV": 3.21, "percent_on_the_guest": 26}}, "+1": {"nearest_atoms_Å": {"Zn": [2.54, 2.92], "Se": [2.68, 2.73, 2.78, 2.87, 2.9, 3.01], "Mg": [3.04, 3.07]}, "largest_move_of_a_host_atom_Å": 0.4, "the_cell's_moment_μB": 2, "moment_on_the_guest_μB": 1.5, "highest_filled_orbital": {"eV": 1.97, "percent_on_the_guest": 31}, "lowest_empty_orbital": {"eV": 3.73, "percent_on_the_guest": 25}}, "0": {"nearest_atoms_Å": {"Se": [2.46, 2.59, 2.59, 2.83], "Zn": [2.53, 2.54]}, "largest_move_of_a_host_atom_Å": 0.91, "the_cell's_moment_μB": 1, "moment_on_the_guest_μB": 0.68, "highest_filled_orbital": {"eV": 1.85, "percent_on_the_guest": 52}, "lowest_empty_orbital": {"eV": 3.51, "percent_on_the_guest": 39}}}}, "DD-RSH-CAM": {"moments_and_shares": "Hirshfeld's and Voronoi's, in our DFT code", "by_charge": {"+4": {"nearest_atoms_Å": {"Se": [2.45, 2.45, 2.51, 2.52]}, "largest_move_of_a_host_atom_Å": 2.91, "the_cell's_moment_μB": 1, "moment_on_the_guest_μB": 0.78, "highest_filled_orbital": {"eV": 0.5, "percent_on_the_guest": 52}, "lowest_empty_orbital": {"eV": 2.76, "percent_on_the_guest": 57}}, "+3": {"nearest_atoms_Å": {"Se": [2.65, 2.71, 2.72, 2.73, 2.75, 2.8], "Zn": [2.88, 2.89], "Mg": [2.94, 2.94]}, "largest_move_of_a_host_atom_Å": 0.43, "the_cell's_moment_μB": 2, "moment_on_the_guest_μB": 1.47, "highest_filled_orbital": {"eV": 0.45, "percent_on_the_guest": 53}, "lowest_empty_orbital": {"eV": 2.69, "percent_on_the_guest": 56}}, "+2": {"nearest_atoms_Å": {"Se": [2.75, 2.75, 2.77, 2.77, 2.78, 2.83], "Zn": [2.79, 2.8], "Mg": [2.9, 2.9]}, "largest_move_of_a_host_atom_Å": 0.38, "the_cell's_moment_μB": 3, "moment_on_the_guest_μB": 2.08, "highest_filled_orbital": {"eV": 1.13, "percent_on_the_guest": 55}, "lowest_empty_orbital": {"eV": 4.04, "percent_on_the_guest": 25}}, "+1": {"nearest_atoms_Å": {"Zn": [2.56, 2.92], "Se": [2.7, 2.73, 2.78, 2.86, 2.88, 2.97], "Mg": [3.02, 3.04]}, "largest_move_of_a_host_atom_Å": 0.39, "the_cell's_moment_μB": 2, "moment_on_the_guest_μB": 1.55, "highest_filled_orbital": {"eV": 2.31, "percent_on_the_guest": 32}, "lowest_empty_orbital": {"eV": 4.52, "percent_on_the_guest": 22}}, "0": {"nearest_atoms_Å": {"Se": [2.46, 2.59, 2.59, 2.81], "Zn": [2.56, 2.56]}, "largest_move_of_a_host_atom_Å": 0.88, "the_cell's_moment_μB": 1, "moment_on_the_guest_μB": 0.71, "highest_filled_orbital": {"eV": 1.92, "percent_on_the_guest": 38}, "lowest_empty_orbital": {"eV": 4.26, "percent_on_the_guest": 37}}}}}, "structure": {"host": {"relaxed_in": "r²SCAN+rVV10", "relaxed_by": "our DFT code", "cell": {"a": 4.081, "c": 5.816}, "sites": [["Mg", "1a", 0, 0, 0], ["Zn", "1c", 0.5, 0.5, 0.5], ["Se", "2g", 0, 0.5, 0.2628]], "starting_structure": "an ordered model of a disordered alloy, made by putting other elements into a structure from the Materials Project or the Crystallography Open Database and relaxing it with the learned potential PET-OMat"}, "defect_in_r²SCAN+rVV10": {"supercell_vectors_Å": [[-4.081, -8.161, -5.816], [4.081, -8.161, 5.816], [-8.161, 4.081, 5.816]], "the_16_nearest_atoms_from_the_guest_by_charge_Å": {"+4": [["Se", 0.02, -2.05, 1.32], ["Se", 0.0, 2.04, 1.33], ["Se", -1.98, 0.01, -1.57], ["Se", 2.0, 0.0, -1.55], ["Mg", 0.02, 0.02, -3.1], ["Zn", -2.17, -2.02, 2.73], ["Zn", 2.18, 1.98, 2.77], ["Zn", 2.18, -2.0, 2.77], ["Zn", -2.15, 2.03, 2.81], ["Mg", -0.02, 4.14, -0.23], ["Mg", -0.01, -4.15, -0.26], ["Mg", -4.19, 0.02, -0.1], ["Mg", 4.23, 0.0, -0.08], ["Zn", 2.12, -2.27, -3.15], ["Zn", -2.12, 2.31, -3.21], ["Zn", -2.12, -2.31, -3.22]], "+3": [["Se", 0.0, 0.03, -2.65], ["Se", -1.92, -1.95, 0.05], ["Se", 1.9, 1.99, 0.02], ["Se", -1.94, 1.98, 0.04], ["Se", 1.96, -2.0, -0.05], ["Zn", -2.39, 0.03, -1.51], ["Zn", 2.4, 0.02, -1.5], ["Se", 0.0, -0.03, 2.86], ["Mg", 0.09, -2.36, 1.75], ["Mg", -0.04, 2.32, 1.81], ["Mg", -0.02, -2.06, -4.26], ["Zn", -1.96, -4.12, -1.34], ["Zn", -2.0, 4.09, -1.39], ["Mg", 4.05, 2.01, 1.55], ["Mg", -0.01, 2.09, -4.33], ["Mg", 4.1, -2.03, 1.48]], "+2": [["Zn", 0.0, 2.26, 1.54], ["Zn", 0.01, -2.27, 1.55], ["Se", -0.04, -0.01, 2.76], ["Se", -2.01, 1.94, -0.04], ["Se", -2.02, -1.95, 0.0], ["Se", 2.01, -1.96, -0.02], ["Se", 2.01, 1.97, -0.02], ["Se", 0.01, 0.01, -2.88], ["Mg", 2.34, 0.01, -1.73], ["Mg", -2.32, -0.02, -1.75], ["Mg", 2.06, 0.04, 4.27], ["Zn", -4.1, 1.97, 1.37], ["Mg", -1.99, -4.04, -1.52], ["Zn", 4.11, -1.99, 1.41], ["Mg", -2.03, 4.05, -1.53], ["Zn", 4.12, 2.0, 1.4]], "+1": [["Zn", 0.03, 2.12, 1.37], ["Se", -0.05, -0.48, 2.66], ["Se", -2.18, 1.64, -0.37], ["Se", 2.2, 1.72, -0.33], ["Zn", 0.01, -2.55, 1.38], ["Se", -1.98, -2.12, -0.14], ["Se", 1.99, -2.14, -0.15], ["Mg", 2.34, -0.25, -1.91], ["Se", 0.01, -0.19, -3.04], ["Mg", -2.32, -0.3, -1.96], ["Mg", 2.05, -0.24, 4.07], ["Zn", -4.12, 1.71, 1.12], ["Mg", -2.06, 3.77, -1.76], ["Mg", -2.1, -0.26, 4.15], ["Zn", 4.14, 1.79, 1.19], ["Mg", 2.04, 3.86, -1.73]], "0": [["Se", 0.12, 1.24, -2.13], ["Zn", 1.48, 1.96, 0.52], ["Zn", -1.53, 1.95, 0.48], ["Se", -2.01, -0.89, 1.39], ["Se", 2.01, -0.92, 1.38], ["Se", -0.04, -2.54, -1.33], ["Mg", -0.01, -0.57, 3.01], ["Mg", -0.08, -0.9, -3.37], ["Zn", 2.14, -2.87, -0.05], ["Zn", -2.2, -2.88, 0.01], ["Se", 3.8, 1.56, -1.13], ["Se", -3.82, 1.44, -1.29], ["Mg", -0.09, 3.6, 2.95], ["Se", 0.02, 1.52, 4.42], ["Mg", 3.79, -0.41, -2.71], ["Mg", -0.02, 3.52, -3.12]]}}}, "notes": {"on all the methods": ["Charges from +5 to −3 were calculated, in a supercell of 48 atoms whose images lie 10.8 Å apart. There, at one mean-value k-point, away from Γ, VASP relaxed 288 defect structures with PBEsol, and then, with r²SCAN+rVV10, the best at each charge that the defect held. A relaxation stops, often at its first step in the second functional, once it is predicted to gain under 4 meV more in the first or 8 meV in the second (16 after its first step), and that gain is counted. One that runs out of steps may have up to 50 meV left. The size correction (after Kumagai and Oba) uses a static permittivity of 7.8 to 8.1 by axis. Of the structures in PBEsol, 192 began from random places, at charges of +5, +4, +3, +2, +1, 0, −1 and −2, and three of these came to no usable end. An earlier best structure at each such charge was also relaxed further in PBEsol, towards a tolerance of 0.2 meV. Where PBEsol left other forms near the best there, the lowest few were relaxed in r²SCAN+rVV10 too. Last, seven in PBEsol began from the best structure of a nearby charge. That stage, with its finds carried to nearby charges, lowered the first supercell's own state by 0.06 eV at +3, 0.10 eV at 0, 0.40 eV at −1, 0.49 eV at −2 and 0.78 eV at −3. Since the first supercell's size can decide between close structures, three more of them, at charges of +4 and −1, were relaxed in r²SCAN+rVV10 in a larger one too. No clearly lower state came of that. After all that, two more structures were supplied, since other runs of ours suggested a lower state or a further stable charge. At +5 and +4 there were two that we had reached by relaxations, at this charge or others, from a structure that our searches by DFT had found for another guest in this crystal. Each was relaxed in r²SCAN+rVV10 in the first supercell and, if it was sound there, in the larger one, which decides. That lowered r²SCAN+rVV10's own state by 0.43 eV at +5 and 0.44 eV at +4. Each form that we had reached so was also tried in PBEsol at any nearby charge where it seemed promising, and only the best were supplied.", "But for what was supplied, only its likeliest places and some random ones were calculated, so a lower one may have been missed.", "A guest that takes a host atom's site, and leaves that atom between the others, can count as this defect too, but the search often misses such forms. The values aren't compared with those of the two as separate defects, which may cost less.", "At a charge of +4 it has in effect taken one Mg's site in the first supercell, so the atom without a site is the host's.", "Only the nearest neighbours are listed, so longer bonds may be left out.", "Every value leaves out spin–orbit coupling, which in r²SCAN+rVV10 narrows the host's gap by 0.12 eV (5%). It is strong in the 5d shell of Ta, so any level or spin that involves that shell is less sure.", "The host was relaxed with its symmetry kept. On a coarser k-mesh that both codes took, VASP's gap with the supercell's PAW files differs from our DFT code's in HSE06 by −0.015 eV (−0.5%), and in DD-RSH-CAM by −0.023 eV (−0.6%).", "DD-RSH-CAM's share of exact exchange comes from the electronic permittivity in r²SCAN, and wasn't made self-consistent. Fitted to the screening in the random-phase approximation on r²SCAN's bands, its inverse range is 1.19 Å⁻¹.", "The search can still miss a lower structure. In 91 settled defects of a random sample, twelve further random starting structures at each charge that they held lowered the least energy at some Fermi level by over 0.1 eV in 11, in r²SCAN's first supercell. The median of those falls was 0.4 eV (17% of the gap), and the largest 1.9 eV. Counting unstable charges too, 27 of 424 states fell by over 0.1 eV. This record's search had one more round than was tested there, and how often that still misses a structure wasn't measured.", "At a charge of +3, 0, −1 and −2, the search's last stage replaced its earlier state, for a gain of under 0.5 eV. That earlier state could still be the lower in a larger supercell or a hybrid.", "To scale any error here, 0.1 eV is 3.4% of this crystal's gap in HSE06. The tests and other runs of ours that the methods' notes cite mostly used earlier builds of the programs."], "on r²SCAN+rVV10": ["Aligned by the mean electrostatic potential, HSE06's valence-band top lies 0.35 eV below r²SCAN+rVV10's, and its conduction-band bottom 0.18 eV above r²SCAN+rVV10's, whose gap is 2.42 eV with the supercell's settings. Unless it is said below, a deep level stays put while those edges move, so its depth changes by that edge's shift.", "With r²SCAN+rVV10, VASP also relaxed the states that are stable or nearly so in a larger supercell, of 96 atoms whose images lie 14.2 Å apart, and corrected them likewise. That changed their energies by −0.07 eV at +5, 0.00 eV at +4, +0.10 eV at +3, +0.04 eV at +2, +0.11 eV at +1, +0.04 eV at 0, +0.23 eV at −1 and +0.19 eV at −2. The results include those changes, while the structures and the relaxation that follows a capture are the first cell's. Any other charge takes the change of the nearest one that was repeated. Counting from the valence-band top, the first cell alone gave (+4/+3) at 0.43 eV; (+3/+2) at 0.65 eV; (+2/+1) at 1.96 eV; (+1/0) at 2.63 eV; (0/−1) at 2.76 eV. A still larger cell might move (+4/+3) by up to as much again, either way.", "No negative state was found to be stable in the gap (though the crossing (0/−1) lies only 0.01 eV inside the conduction band).", "At a charge of +3, with two unpaired electrons and 90% of the atoms' spin on one Ta, it has 6 Se at 2.65 to 2.86 Å, 2 Zn at 2.83 Å and 2 Mg at 2.94 Å. At a charge of +2, with three unpaired electrons and 85% of the atoms' spin on one Ta, it has 2 Zn at 2.74 Å, 6 Se at 2.76 to 2.89 Å and 2 Mg at 2.91 Å. At a charge of +4, with one unpaired electron and 90% of the atoms' spin on one Ta, it has 4 Se at 2.43 to 2.53 Å, and one Mg atom has moved 2.9 Å away from it. At a charge of +1, with two unpaired electrons and 89% of the atoms' spin on one Ta, it has 2 Zn at 2.52 to 2.90 Å, 6 Se at 2.70 to 3.05 Å and 2 Mg at 3.04 Å. At a charge of 0, with one unpaired electron and 85% of the atoms' spin on one Ta, it has 4 Se at 2.47 to 2.86 Å and 2 Zn at 2.51 Å, and 2 Zn atoms have moved 0.9 Å off their sites.", "At a charge of −1 it or the atoms near it can rearrange, but the best such structure that was found misses being stable by 0.01 eV where it comes nearest: it has 4 Se at 2.50 to 2.76 Å, 3 Zn at 2.53 to 2.58 Å and 1 Mg at 3.01 Å, and one Zn atom has moved 3.1 Å off its site.", "These energies put the crystal 29 meV per atom above its competing phases of other formulas, which is within the functional's error, so it is taken as level with them, which narrows the chemical potentials' range or fixes them. From its element at 0 K, whatever else that would form, it costs 0.11 eV less.", "At a charge of +1 the defect can capture a hole from the valence-band top, which frees 2.03 eV. The atoms then move, by 6.1 amu^½ Å in mass-weighted distance, and give 0.64 eV to phonons, so the emission peaks at 1.39 eV. Of that relaxation, 0.12 eV is the correction for the cell's size, mostly for the ions' polarisation beyond it. The motion and its forces are only those within the cell. By the forces that set off that motion, the phonons' mean energy is 18 meV, and so the Huang–Rhys factor is 35. That makes the band 0.26 eV wide at half its height in the cold, and 0.44 eV at 300 K. The two states' parabolas cross 0.75 eV up, which is the classical barrier to capture without light. Any error in HSE06's gap passes into these energies. Stiff modes rule the phonons' mean energy, so the Huang–Rhys factor is a lower bound. This isn't the light of a transition within Ta's own d or f shells, which wasn't calculated. In our tests of an earlier version of this method in GaN, emission peaks were 0.15 to 0.9 eV too low, or 4 to 26% of its gap.", "Where Ta has a partly filled d or f shell, its levels are less sure, since r²SCAN misplaces such a shell.", "With the Fermi level at the valence-band top, the formation energy is 15.52 eV at a charge of −3. By these runs that charge is never stable, and in a larger cell the defect may not keep it.", "With the Fermi level less than 0.12 eV above the valence-band top its energy is below zero, so it would form until it had pushed the Fermi level back.", "The size correction reaches 5.8 eV in the first supercell, so the energy at a charge of +5, +4 and +3 is less sure. The charge +3 is stable by only 0.03 eV, which is within this method's error, so it may not be stable at all. HSE06 often makes so wide a gap too narrow, by a few tenths of an eV or, in the widest, by over 2 eV, so levels may lie further from one edge or both than is given, and one just inside the true gap may be missed. The edges' error also passes into the formation energies of charged states, and of those with a shallow or localised carrier.", "The chemical potentials rest on energies at 0 K in r²SCAN+rVV10, by our DFT code, of the elements, the host and any competing phases, each relaxed within its symmetry and searched for lower magnetic states in small cells. Those phases were picked from lists of known and predicted crystals by earlier calculations and learned potentials' estimates, so one may have been missed. Unmeasured cells that seem to be only the host with a little of the guest weren't counted.", "The potentials depend on a compound of which our lists have no measured structure. If it isn't really so stable, the defect would usually cost less."], "on HSE06": ["Our DFT code then relaxed the perfect cell and 13 of the defect's structures in HSE06, on the same lattice but without dispersion forces. The perfect cell's atoms moved by up to 0.01 Å, which gained 0.00 eV, and the defect's structures were given the same moves beforehand. The valence-band top and the gap of 2.94 eV are HSE06's by our DFT code for the crystal's own cell, whose atoms were relaxed likewise, but on a k-mesh and with its symmetry kept. That hardly changed the gap.", "At each structure's end our DFT code searched for a lower electronic state, with the net spin free. The atoms were held in that search, so it can miss a state that is lower only once they have moved. For the states that count it found none more than 0.03 eV lower.", "Last, this hybrid relaxed the defect straight from each supplied structure. At +5 and +4 that gave the state that counts, whose gain on relaxing is from there.", "With r²SCAN+rVV10, VASP also relaxed the states that are stable or nearly so in a larger supercell, of 96 atoms whose images lie 14.2 Å apart, and corrected them likewise. That changed their energies by −0.07 eV at +5, 0.00 eV at +4, +0.10 eV at +3, +0.04 eV at +2, +0.11 eV at +1, +0.04 eV at 0, +0.23 eV at −1 and +0.19 eV at −2. HSE06 wasn't run in that cell, and its energies at those charges are given the same changes. A still larger cell might move a level by up to as much again, either way. Any other charge takes the change of the nearest one that was repeated.", "As the Fermi level rises through the gap, the defect's charge goes from +4 to +3, then +2, then +1, then 0. (+4/+3) lies 0.38 eV above the valence-band top and 2.56 eV below the conduction-band bottom. (+3/+2) lies 0.60 eV above the valence-band top and 2.34 eV below the conduction-band bottom. (+2/+1) lies 2.16 eV above the valence-band top and 0.78 eV below the conduction-band bottom. (+1/0) lies 2.76 eV above the valence-band top and 0.18 eV below the conduction-band bottom. No negative state was found to be stable in the gap (though the crossing (0/−1) lies only 0.15 eV inside the conduction band).", "Counting from the valence-band top, the study from r²SCAN+rVV10's energies, in the same gap, has (+4/+3) at 0.53 eV; (+3/+2) at 0.59 eV; (+2/+1) at 2.03 eV; (+1/0) at 2.56 eV.", "At a charge of +3, with two unpaired electrons and 71% of the atoms' spin on one Ta, it has 6 Se at 2.64 to 2.82 Å, 2 Zn at 2.85 Å and 2 Mg at 2.95 Å. At a charge of +4, with one unpaired electron and 75% of the atoms' spin on one Ta, it has 4 Se at 2.44 to 2.51 Å, and one Mg atom has moved 2.9 Å away from it. At a charge of +2, with three unpaired electrons and 67% of the atoms' spin on one Ta, it has 6 Se at 2.74 to 2.85 Å, 2 Zn at 2.76 Å and 2 Mg at 2.92 Å. At a charge of +1, with two unpaired electrons and 73% of the atoms' spin on one Ta, it has 2 Zn at 2.54 to 2.92 Å, 6 Se at 2.68 to 3.01 Å and 2 Mg at 3.05 Å. At a charge of 0, with one unpaired electron and 67% of the atoms' spin on one Ta, it has 4 Se at 2.46 to 2.83 Å and 2 Zn at 2.54 Å, and 2 Zn atoms have moved 0.9 Å off their sites.", "At a charge of −1 it can rearrange, but the best such structure that was found misses being stable by 0.15 eV where it comes nearest: it has 4 Se at 2.49 to 2.74 Å, 3 Zn at 2.54 to 2.59 Å and 1 Mg at 3.03 Å, and one Zn atom has moved 3.1 Å off its site.", "The defect's own relaxation in HSE06 gained 0.00 eV at +5, 0.00 eV at +4, 0.03 eV at +3, 0.03 eV at +2, 0.02 eV at +1, 0.02 eV at 0, 0.03 eV at −1, 0.03 eV at −2 and 0.03 eV at −3.", "At a charge of +1 the defect can capture a hole from the valence-band top, which frees 2.16 eV. The atoms then move, by 6.1 amu^½ Å in mass-weighted distance, and give 0.67 eV to phonons, so the emission peaks at 1.48 eV. Of that relaxation, 0.12 eV is the correction for the cell's size, mostly for the ions' polarisation beyond it. The motion and its forces are only those within the cell. By the forces that set off that motion, the phonons' mean energy is 18 meV, and so the Huang–Rhys factor is 38. That makes the band 0.26 eV wide at half its height in the cold, and 0.45 eV at 300 K. The two states' parabolas cross 0.82 eV up, which is the classical barrier to capture without light. Any error in HSE06's gap passes into these energies. Stiff modes rule the phonons' mean energy, so the Huang–Rhys factor is a lower bound. This isn't the light of a transition within Ta's own d or f shells, which wasn't calculated. This hybrid's light, as it's calculated here, wasn't checked against measurement.", "Where Ta has a partly filled d or f shell, its levels are less sure, since its starting structures and spins come mostly from semilocal functionals, and a hybrid too can misplace such a shell.", "The charge +3 is stable by only 0.11 eV, which is within this method's error, so it may not be stable at all. HSE06 often makes so wide a gap too narrow, by a few tenths of an eV or, in the widest, by over 2 eV, so levels may lie further from one edge or both than is given, and one just inside the true gap may be missed."], "on DD-RSH-CAM": ["Our DFT code then relaxed the perfect cell and 13 of the defect's structures in DD-RSH-CAM, on the same lattice but without dispersion forces. The perfect cell's atoms moved by up to 0.02 Å, which gained 0.04 eV, and the defect's structures were given the same moves beforehand. The valence-band top and the gap of 3.75 eV are DD-RSH-CAM's by our DFT code for the crystal's own cell, whose atoms were relaxed likewise, but on a k-mesh and with its symmetry kept. That widened the gap by 0.01 eV. DD-RSH-CAM's share of exact exchange falls from 100% at short range to 19% at long range, which is the inverse of the crystal's electronic permittivity, and is half way between at 0.4 Å.", "At each structure's end our DFT code searched for a lower electronic state, with the net spin free. The atoms were held in that search, so it can miss a state that is lower only once they have moved. For the states that count it found none more than 0.03 eV lower.", "Last, this hybrid relaxed the defect straight from each supplied structure. At +5 and +4 that gave the state that counts, whose gain on relaxing is from there.", "With r²SCAN+rVV10, VASP also relaxed the states that are stable or nearly so in a larger supercell, of 96 atoms whose images lie 14.2 Å apart, and corrected them likewise. That changed their energies by −0.07 eV at +5, 0.00 eV at +4, +0.10 eV at +3, +0.04 eV at +2, +0.11 eV at +1, +0.04 eV at 0, +0.23 eV at −1 and +0.19 eV at −2. DD-RSH-CAM wasn't run in that cell, and its energies at those charges are given the same changes. A still larger cell might move a level by up to as much again, either way. Any other charge takes the change of the nearest one that was repeated.", "As the Fermi level rises through the gap, the defect's charge goes from +4 to +3, then +2, then +1, then 0. (+4/+3) lies 0.65 eV above the valence-band top and 3.10 eV below the conduction-band bottom. (+3/+2) lies 0.90 eV above the valence-band top and 2.85 eV below the conduction-band bottom. (+2/+1) lies 2.78 eV above the valence-band top and 0.97 eV below the conduction-band bottom. (+1/0) lies 3.49 eV above the valence-band top and 0.26 eV below the conduction-band bottom. No negative state was found to be stable in the gap (though the crossing (0/−2) lies only 0.02 eV inside the conduction band).", "Counting from the valence-band top, the study from r²SCAN+rVV10's energies, in HSE06's gap of 2.9 eV, has (+4/+3) at 0.53 eV; (+3/+2) at 0.59 eV; (+2/+1) at 2.03 eV; (+1/0) at 2.56 eV. That puts (+4/+3) 2.41 eV, (+3/+2) 2.35 eV, (+2/+1) 0.91 eV and (+1/0) 0.38 eV below HSE06's conduction-band bottom.", "At a charge of +3, with two unpaired electrons and 73% of the atoms' spin on one Ta, it has 6 Se at 2.65 to 2.80 Å, 2 Zn at 2.88 Å and 2 Mg at 2.94 Å. At a charge of +4, with one unpaired electron and 77% of the atoms' spin on one Ta, it has 4 Se at 2.45 to 2.52 Å, and one Mg atom has moved 2.9 Å away from it. At a charge of +2, with three unpaired electrons and 69% of the atoms' spin on one Ta, it has 6 Se at 2.75 to 2.83 Å, 2 Zn at 2.79 Å and 2 Mg at 2.90 Å. At a charge of +1, with two unpaired electrons and 74% of the atoms' spin on one Ta, it has 2 Zn at 2.56 to 2.92 Å, 6 Se at 2.70 to 2.97 Å and 2 Mg at 3.03 Å. At a charge of 0, with one unpaired electron and 70% of the atoms' spin on one Ta, it has 4 Se at 2.46 to 2.81 Å and 2 Zn at 2.56 Å, and 2 Zn atoms have moved 0.8 to 0.9 Å off their sites.", "At a charge of −1 it can rearrange, but the best such structure that was found misses being stable by 0.13 eV where it comes nearest: it has 4 Se at 2.48 to 2.75 Å and 3 Zn at 2.55 to 2.60 Å, and one Zn atom has moved 3.0 Å off its site.", "The defect's own relaxation in DD-RSH-CAM gained 0.01 eV at +5, 0.01 eV at +4, 0.05 eV at +3, 0.05 eV at +2, 0.04 eV at +1, 0.06 eV at 0, 0.10 eV at −1, 0.08 eV at −2 and 0.09 eV at −3.", "At a charge of +1 the defect can capture a hole from the valence-band top, which frees 2.78 eV. The atoms then move, by 5.8 amu^½ Å in mass-weighted distance, and give 0.68 eV to phonons, so the emission peaks at 2.10 eV. Of that relaxation, 0.12 eV is the correction for the cell's size, mostly for the ions' polarisation beyond it. The motion and its forces are only those within the cell. By the forces that set off that motion, the phonons' mean energy is 18 meV, and so the Huang–Rhys factor is 37. That makes the band 0.26 eV wide at half its height in the cold, and 0.45 eV at 300 K. The two states' parabolas cross 1.6 eV up, which is the classical barrier to capture without light. Any error in DD-RSH-CAM's gap passes into these energies. Stiff modes rule the phonons' mean energy, so the Huang–Rhys factor is a lower bound. This isn't the light of a transition within Ta's own d or f shells, which wasn't calculated. This hybrid's light, as it's calculated here, wasn't checked against measurement.", "Where Ta has a partly filled d or f shell, its levels are less sure, since its starting structures and spins come mostly from semilocal functionals, and a hybrid too can misplace such a shell."]}, "run_times": ["HSE06 single point, with a search for lower states, in our DFT code, 2 runs (48 to 49 atoms): 129 to 165 s each on 8 vCPUs (AMD EPYC).", "HSE06 relaxation, with a search for lower states, in our DFT code, 12 runs (48 to 49 atoms): 86 to 1,021 s each on 8 vCPUs (AMD EPYC, Intel Xeon).", "HSE06 band edges of the host in our DFT code (4 atoms): 5 s on 16 vCPUs (AMD EPYC).", "HSE06 relaxation of the host's own cell in our DFT code (4 atoms): 27 s on 8 vCPUs (Intel Xeon).", "HSE06 band edges of the host in our DFT code (4 atoms): 19 s on 8 vCPUs (Intel Xeon).", "DD-RSH-CAM single point, with a search for lower states, in our DFT code, 2 runs (48 to 49 atoms): 221 to 346 s each on 8 vCPUs (AMD EPYC).", "DD-RSH-CAM relaxation, with a search for lower states, in our DFT code, 12 runs (48 to 49 atoms): 173 to 1,764 s each on 8 vCPUs (AMD EPYC, Intel Xeon).", "DD-RSH-CAM band edges of the host in our DFT code (4 atoms): 6 s on 16 vCPUs (AMD EPYC).", "DD-RSH-CAM relaxation of the host's own cell in our DFT code (4 atoms): 16 s on 8 vCPUs (Intel Xeon).", "DD-RSH-CAM band edges of the host in our DFT code (4 atoms): 14 s on 8 vCPUs (Intel Xeon).", "HSE06 relaxation, with a search for lower states, in our DFT code, 2 runs (49 atoms): 15 to 50 s each on one H100.", "DD-RSH-CAM relaxation, with a search for lower states, in our DFT code, 2 runs (49 atoms): 20 to 31 s each on one H100.", "HSE06 single point of a reference in our DFT code (1 atoms): 13 s on 8 vCPUs (AMD EPYC).", "r²SCAN+rVV10 single point, with a search for lower states, in our DFT code, 6 runs (48 to 49 atoms): 41 to 148 s each on 8 vCPUs (AMD EPYC, AMD EPYC 9755, Intel Xeon).", "r²SCAN+rVV10 single point of a reference in our DFT code (1 atoms): 7 s on 8 vCPUs (Intel Xeon)."]}